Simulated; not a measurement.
{"formula": "CaRh4Sb2", "space_group": "P4_2/mnm", "property": "Mössbauer parameters", "of": {"nucleus": "121Sb"}, "method": {"name": "r²SCAN", "program": "dft", "known_error": "In our tests its isomer shifts missed 16 measured ones by 0.5 mm/s on average, and its quadrupole couplings missed 83 measured ones of various elements, three of them Sb's, by 10% in the median."}, "notes": ["The parameters are for atoms at rest. Velocities are for the γ ray of 37.13 keV. The coupling is eQVzz, for the ground level's tabulated quadrupole moment Q of −543 mb (Stone, IAEA, INDC(NDS)-0833, 2021).", "The isomer shift is against InSb, from the density at the nucleus by a straight line that is fitted to the measured shifts of 16 sites. In our tests that line put InSb itself at +0.47 mm/s, and not at zero. How well it ranks similar crystals hasn't been tested.", "Spin–orbit coupling is left out, which can move the gradients at and beside Sb. In our tests it moved some heavy elements' by next to nothing, and Bi's in Bi₂Se₃ by over half."], "values": {"sites": {"Sb": {"isomer_shift_mm_per_s": 2.31, "quadrupole_coupling_mm_per_s": -3.61, "Vzz_1e21_V_per_m2": 8.24, "asymmetry": 0.23, "Vzz_axis": "at right angles to c"}}}, "structure": {"cell": {"a": 8.001, "c": 4.032}, "sites": [["Ca", "2a", 0, 0, 0], ["Rh", "8i", 0.1545, 0.5768, 0], ["Sb", "4f", 0.2721, 0.2721, 0]], "relaxed_in": "r²SCAN", "starting_structure": "a calculated one from the Alexandria database"}, "ground_state": {"method": "r²SCAN", "program": "dft", "energy_above_hull_meV_per_atom": 40, "magnetic_order": "none"}, "notes_on_the_results": {"notes": ["By Löwdin's projections, Sb's valence shell holds 1.48 s and 3.41 p electrons, of which the p orbital along the axis of Vzz holds 1.16 electrons, and the two across it 1.13 each on average. These counts move charge from anions to cations, so they compare only between sites with like neighbours, and to about 0.03 electron. In our tests an imbalance of under 0.2 electron followed the gradient poorly. In a few test crystals an s electron was worth about −19 mm/s of shift, and a p electron +1."]}, "run_times": {"this_property": ["r²SCAN single point with electric field gradients (14 atoms, 704 k-points): 10 s on 16 vCPUs (AMD EPYC).", "r²SCAN single point with electric field gradients (14 atoms, 350 k-points): 25 s on 4 vCPUs (AMD EPYC).", "r²SCAN single point (14 atoms, 350 k-points): 39 s on 4 vCPUs (AMD EPYC).", "Together these used 6.9 vCPU-minutes."]}}